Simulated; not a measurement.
{"formula": "FrMgVF6", "space_group": "Imma", "property": "refractive index and optical absorption", "method": {"name": "r²SCAN+U by independent particles, moved to HSE06's gap, without excitons, local fields, phonons or spin–orbit coupling", "program": "dft", "known_error": "We have no test on magnets, and in our tests on 54 other crystals with direct gaps over 1.2 eV, it missed the refractive index measured below the gap by 3% on average."}, "notes": ["In a magnet one shift for all transitions is crude, and those within an ion's own shell, which colour many such crystals, are missing.", "The onsets share the error of HSE06's gap. In our tests on 44 magnetic insulators of 3d metals, HSE06 missed the measured gap, mostly an edge of absorption, by 0.7 eV on average, and was usually too wide.", "Coordinates of k are in the reciprocal axes of the conventional cell.", "The remaining notes are on the crystal's structure and ground state.", "Nearly all the compounds of Fr from which the hull is built are copies of like elements' compounds, so a missing competing phase is likelier than usual.", "In our tests on five chlorides and bromides, the gap in r²SCAN with a U was up to 1.5 eV too narrow. We have tested no fluoride, whose gap may be several eV too narrow.", "r²SCAN+U can choose the wrong magnetic order, or give one to a crystal that really has none."], "caution": "Some of these results are doubtful; see the notes after them.", "values": {"refractive_index_at_long_wavelengths": 1.5, "electronic_permittivity": 2.26, "refractive_index_at_589_nm": 1.51, "refractive_index_at_589_nm_by_polarisation": {"along a": 1.52, "along b": 1.5, "along c": 1.52}, "birefringence_at_long_wavelengths": 0.021, "birefringence_at_589_nm": 0.022, "abbe_number": 79, "onset_of_direct_absorption_at_1_per_μm_eV": 6.35, "onset_above_band_gap_eV": 2.59, "onset_of_direct_absorption_at_10_per_μm_eV": 6.72, "direct_absorption_at_589_nm_per_μm": 0, "efficiency_of_an_ideal_solar_cell_0.5_μm_thick_by_direct_absorption_percent": 0.0}, "structure": {"cell": {"a": 7.281, "b": 7.449, "c": 10.361}, "sites": [["Fr", "4e", 0, 0.25, 0.6175], ["Mg", "4c", 0.25, 0.25, 0.25], ["V", "4a", 0, 0, 0], ["F", "4e", 0, 0.25, 0.3155], ["F", "4e", 0, 0.25, 0.9304], ["F", "16j", 0.1876, 0.0577, 0.1225]], "relaxed_in": "r²SCAN+U (U = 1 eV on V)", "starting_structure": "a guess, made by putting other elements into another crystal's structure, with its cell estimated from like compounds, by learned potentials and a fit to DFT's volumes"}, "ground_state": {"method": "r²SCAN+U", "program": "dft", "energy_above_hull_meV_per_atom": 0, "magnetic_order": "antiferromagnetic"}, "notes_on_the_results": {"notes": ["Every transition is moved up by 1.80 eV, which makes the least direct gap 3.77 eV, as in HSE06. That is also its band gap, to within 0.02 eV.", "The transition across r²SCAN+U's least direct gap, at the zone-boundary point k = (0, 0, 1), is forbidden or nearly so: its Kane energy 2|p|²/m is under 0.01 eV. No transition at that point up to 3.0 eV higher has a mean Kane energy of 1 eV.", "Direct absorption that is under 1 per μm, but can still matter in a thick piece, begins at the least direct gap of 3.77 eV.", "Some polarisation reaches 1 per μm at 5.05 eV, but from 5.09 to 6.34 eV none does, and only at 6.69 eV do they all. By axis, it is first reached at 6.69 eV along a, 5.05 eV along b and 6.67 eV along c. In between, the strongest absorption falls back to 0.00 per μm, at 5.24 eV.", "Up to 11 eV, the mean ε₂, smoothed by 0.1 eV, has peaks of 0.30 at 6.8 eV and 0.58 at 8.1 eV.", "A weaker band lies below the main absorption, and the onset at 1 per μm may be either's."]}, "run_times": {"this_property": ["HSE06 single point with band energies (18 atoms, 3×3×3 k-mesh, bands at 4 k-points, spin-polarised): 42 s on 32 vCPUs (Intel Xeon).", "r²SCAN+U single point with independent-particle optics, 2 runs (18 atoms, 5×5×5 k-mesh, spin-polarised): 23 s (1 k-point for the optics, 37 empty bands) and 15 min (69 empty bands, k·p interpolation between the k-points) on 16 vCPUs.", "Together these used 4.4 vCPU-hours."]}}